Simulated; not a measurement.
{"formula": "Ti6CrCo5", "space_group": "Cmmm", "property": "magnetic ground state among collinear orders", "method": {"name": "r²SCAN", "program": "dft", "known_error": "On metals of V to Ni other than oxides and halides in our tests, it told rightly whether a magnet has a net moment or is an antiferromagnet in 82 of 96, made strong magnets' net moments 14% too large on average, and gave moments to 13 of 22 that have no magnetic order. Its competing phases and elements may have used any of our builds. Put on one zero, their energies agreed within 0.13 meV per atom in nine of ten, but about one magnetic run in fifty ended in another state."}, "notes": ["The moments are spins alone, and a site's is that within a sphere whose radius is about 0.4 of its atom's shortest bond.", "A label such as Ti1 counts that element's sites, in the structure's order.", "The polarisation is averaged over about 0.1 eV.", "Moments that are too large can reverse the polarisation's sign, as they do in iron.", "r²SCAN puts the magnetic metals Cr, Fe and Co too low in energy beside many of their compounds, so one that has been made can seem unstable, most of all where that element is among its competing phases.", "In our tests r²SCAN made most magnetic metals' net moments too large, a few by over half. A weak moment can be several times too large, and even a large one may not be real."], "caution": "Some of these results are doubtful; see the notes after them.", "values": {"magnetic_order": "ferromagnetic", "kind_of_order_is_decided_in_this_method": true, "net_moment_μB_per_formula_unit": 3.02, "magnetisation_T": 0.22, "site_moments_μB": {"Ti1": -0.29, "Ti2": -0.33, "Cr": 0.17, "Co1": 1.21, "Co2": 1.24, "Co3": 1.3}, "spin_polarisation_at_fermi_level_percent": 60, "list_of_orders": [{"order": "parallel spins", "energy_meV_per_magnetic_atom": 0}, {"order": "spins opposed in none of the Co2–Co2 pairs at 2.97 Å, half of the Co2–Co3 pairs at 2.98 Å and none of the Co1–Co3 pairs at 4.21 Å", "energy_meV_per_magnetic_atom": 46}, {"order": "spins opposed in all of the Co2–Co2 pairs at 2.97 Å, none of the Co2–Co3 pairs at 2.98 Å and all of the Co1–Co3 pairs at 4.21 Å", "energy_meV_per_magnetic_atom": 58}]}, "structure": {"cell": {"a": 4.228, "b": 12.655, "c": 5.965}, "sites": [["Ti", "4k", 0, 0, 0.2475], ["Ti", "8n", 0, 0.3348, 0.2488], ["Cr", "2b", 0.5, 0, 0], ["Co", "2c", 0.5, 0, 0.5], ["Co", "4i", 0, 0.1678, 0], ["Co", "4j", 0, 0.1674, 0.5]], "relaxed_in": "r²SCAN", "starting_structure": "a calculated one from the Alexandria database"}, "ground_state": {"method": "r²SCAN", "program": "dft", "energy_above_hull_meV_per_atom": 20}, "notes_on_the_results": {"notes": ["By their coarse meshes of k-points, the list's energies can be several meV off.", "The opposed moments on Ti are too small to count in the order's name, and over 0.5 μB they would make it ferrimagnetic.", "This is the lowest state found from 34 collinear starts. The list's distances and energies, per Co, are from rougher runs with fewer k-points, on the structure relaxed from parallel spins. With the two compared states relaxed and with the full k-points, the best other state lies 43 meV per Co higher. The list leaves out further states, from +59 up."]}}